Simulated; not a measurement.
{"formula": "La2PdAl3", "space_group": "P6_3/mmc", "property": "Bader charges", "method": {"name": "r²SCAN, with Bader's analysis of the density", "program": "our DFT code", "known_error": "In our tests on over 100 crystals, our DFT code's and VASP's mean charges of an element differed by 0.01 e in the median, and by about 0.3 e at most, in perchlorates, where our DFT code's match a calculation with all the electrons."}, "notes": ["A Bader charge is not an oxidation state: in a salt it's usually smaller, and in an alloy it also counts how the atoms share the space.", "Our own script averages the atoms' charges, and gives any maximum of the density on a bond between two like atoms of a non-metal or metalloid to those atoms.", "Electrons between the atoms, as in an electride, count as an atom's unless the density has a maximum there."], "structure": {"cell": {"a": 5.824, "c": 8.788}, "sites": [["La", "4f", "1/3", "2/3", 0.0704], ["Pd", "2a", 0, 0, 0], ["Al", "6h", 0.8397, 0.6794, 0.25]], "relaxed_in": "r²SCAN", "starting_structure": "a calculated one from the Alexandria database"}, "values": {"mean_charges_e": {"La": 1.09, "Pd": -1.96, "Al": -0.07}, "mean_basin_volumes_Å3": {"La": 23.1, "Pd": 26.9, "Al": 18.7}}, "ground_state": {"method": "r²SCAN", "program": "our DFT code", "energy_above_hull_meV_per_atom": 15, "magnetic_order": "none"}, "run_times": {"this_property": ["Our DFT code, r²SCAN single point with Bader charges (12 atoms, 486 k-points): 27 s on 4 vCPUs (AMD EPYC)."]}}